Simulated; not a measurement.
{"formula": "YMn2O6", "space_group": "P-31m", "property": "magnetic moments under pressure", "method": {"name": "r²SCAN+U (U = 1.7 eV on Mn), from cells of slightly less and more volume with the shape and atoms relaxed, at 0 K", "program": "dft", "known_error": "In our tests of r²SCAN on three strongly magnetic metals, the net moment's fall with pressure was within 12% of the measured one in two of them, but three times too small in YFe₂, and in 29 crystals whose d ln m/d ln V was 1 or more, another meta-GGA found no magnetic order in half, and typically differed by a factor of two in the rest."}, "notes": ["The remaining notes are on the crystal's structure and ground state.", "r²SCAN+U can choose the wrong magnetic order, or give one to a crystal that really has none."], "caution": "The crystal's structure or ground state is in some doubt; see the notes after the results.", "structure": {"cell": {"a": 4.913, "c": 4.858}, "sites": [["Y", "1a", 0, 0, 0], ["Mn", "2d", "1/3", "2/3", 0.5], ["O", "6k", 0.3668, 0, 0.2858]], "relaxed_in": "r²SCAN+U (U = 1.7 eV on Mn)", "starting_structure": "a calculated one from the Alexandria database"}, "values": {"log_moment_slope_with_log_volume": 0.81, "hydrostatic_bulk_modulus_GPa": 163}, "ground_state": {"method": "r²SCAN+U", "program": "dft", "energy_above_hull_meV_per_atom": 76, "magnetic_order": "ferromagnetic"}, "notes_on_the_results": {"notes": ["With 2% less and more volume (steps of 0.02 in ln V), and the shape and atoms relaxed, in the same magnetic order, the pressure changes by +3.40 and −3.13 GPa, which is a bulk modulus of 163 GPa. Each 1% of volume changes a by 0.25% and c by 0.50%.", "The integral of the spin density's size, which is 0.75 μB per atom, changes by −1.62% when squeezed and by +1.63% when stretched, so d ln m/d ln V is 0.81. The net moment doesn't change.", "The remaining notes are on the crystal's structure and ground state.", "The crystal comes out as a metal with its U, which suits insulators: a U favours moments, and an order of charges or orbitals that would open a gap can be missed."]}, "run_times": {"this_property": ["r²SCAN+U relaxation in a fixed cell, 5 runs (9 atoms, 10×10×10 k-mesh, spin-polarised): from 9 s (2 steps) to 25 s (3 steps) on 16 vCPUs (AMD EPYC), summing to 80 s."]}}